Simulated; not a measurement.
{"formula": "CoAsO4", "space_group": "I4_1md", "property": "dielectric response", "method": {"name": "r²SCAN+U (U = 2.3 eV on Co) perturbation theory, at 0 K", "program": "dft", "known_error": "In our tests against measurements, in r²SCAN without a U, electronic permittivities over 5, in transition metals' compounds, were typically 16% too high (12 crystals), and static ones under 20 in those compounds were 13% off (10, mostly measured at room temperature)."}, "notes": ["The indices and the reflectance, at normal incidence, hold well below the gap and above the vibrations, and the polarisability is by Clausius and Mossotti's relation. A single permittivity is a mean over directions, and the single index and the reflectance follow from the mean electronic permittivity. The principal indices are listed lowest first, and the birefringence is their spread.", "Tensors have x along a and y in the plane of a and b, and a Born tensor is that of the atom at its site's listed position, with a row for each direction of the field. An element's sites are numbered in the structure's order.", "The listed frequencies are harmonic, at Γ and transverse, with each degenerate set given once. Stability away from Γ wasn't calculated.", "The static permittivity is for a cell that keeps its shape, so it leaves out any part from a piezoelectric strain.", "The remaining notes are on the crystal's structure and ground state.", "In a compound of low-spin Fe, Co or Ni without moments, the gap in r²SCAN+U can be too wide as well as too narrow."], "caution": "Some of these results are doubtful; see the notes after them.", "structure": {"cell": {"a": 6.149, "c": 5.677}, "sites": [["Co", "4a", 0, 0, 0], ["As", "4a", 0, 0, 0.4877], ["O", "8b", 0, 0.1908, 0.7369], ["O", "8b", 0, 0.1927, 0.2533]], "relaxed_in": "r²SCAN+U (U = 2.3 eV on Co)", "starting_structure": "a calculated one from the Alexandria database"}, "values": {"static_permittivity": 13.7, "electronic_permittivity": 5.85, "ionic_permittivity": 7.84, "refractive_index": 2.42, "principal_refractive_indices": [2.346, 2.346, 2.557], "birefringence": 0.212, "reflectance_below_the_gap": 0.172, "electronic_polarisability_Å3_per_formula_unit": 7.91, "static_permittivity_tensor": [[15.4, 0, 0], [0, 15.4, 0], [0, 0, 10.3]], "electronic_permittivity_tensor": [[5.5, 0, 0], [0, 5.5, 0], [0, 0, 6.54]], "born_charges_e": [{"site": "Co", "mean": 2.34, "tensor": [[3.21, 0, 0], [0, 1.35, 0], [0, 0, 2.45]]}, {"site": "As", "mean": 5.13, "tensor": [[6.24, 0, 0], [0, 3.91, 0], [0, 0, 5.25]]}, {"site": "O1", "mean": -2.01, "tensor": [[-1.06, 0, 0], [0, -2.79, -0.04], [0, 0.28, -2.19]]}, {"site": "O2", "mean": -1.72, "tensor": [[-0.99, 0, 0], [0, -2.51, 0.02], [0, -0.2, -1.67]]}], "infrared_active_frequencies_cm-1": [214, 258, 329, 356, 375, 453, 568, 571, 619, 664, 672, 717, 741, 845], "permittivity_that_each_adds": [1.94, 1.96, 0.82, 0.07, 0.87, 0.18, 0.63, 0.05, 0.01, 0.44, 0.02, 0.84, 0.0, 0.0], "other_optical_frequencies_cm-1": [124, 260, 307, 321, 438, 457, 631, 675, 798, 859], "highest_polar_longitudinal_frequency_cm-1": 846}, "ground_state": {"method": "r²SCAN+U", "program": "dft", "energy_above_hull_meV_per_atom": 29, "magnetic_order": "none"}, "notes_on_the_results": {"notes": ["The k-mesh may be coarse for the vibrations. It wasn't refined further, since a small error in their forces would change the static permittivity by under 4%.", "Of the 7.84 that the ions add to the mean permittivity, 1.96 comes from the vibration at 258 cm⁻¹ (kinetic energy 66% As, 20% O and 14% Co), 1.94 from that at 214 cm⁻¹ (43% O, 33% As and 25% Co) and 0.87 from that at 375 cm⁻¹ (59% Co, 27% As and 13% O). The polar vibrations' mean frequency, weighted by what each adds and taken over inverse squares, is 292 cm⁻¹.", "The lowest optical vibration's kinetic energy is 100% O, and the highest one's 99% O.", "The remaining notes are on the crystal's structure and ground state.", "Learned potentials relaxed some other structures of this formula and put them higher, and DFT didn't calculate them, so one may still be lower."]}, "run_times": {"this_property": ["r²SCAN+U DFPT Γ-point phonons, permittivity and Born charges with their ground state (12 atoms, 144 k-points, further k-points of its own for the field's response): 29 s on 16 vCPUs (AMD EPYC)."]}}